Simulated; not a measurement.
{"series": "The ions of HfI(NMe2)ₙ, in the gas", "what_changes": "the number of NMe2 ligands, n", "about": "These values are gathered from the members' own records, and the series may have further members that aren't given here. A pair of members is compared in the methods that have both. The methods disagree on it if two put it in opposite orders, each by more than any stated margin, and it's otherwise too close to tell if one is within that margin. Signs are counted likewise. A percentage is null where the mean size is within the margin. Agreement between methods doesn't show that they're right.", "quantities": [{"quantity": "the vertical ionisation energy, in eV", "methods_and_checks": ["Single points in PySCF, in a triple-zeta basis with diffuse functions (quadruple zeta for CCSD(T)), on ωB97X-D3(BJ) structures, with a shared spin–orbit shift and, unless the value is vertical, zero-point energy. A member may never have been made. The check that follows covers only the members that are marked as within it. On 24 measured vertical ionisation energies of transition metals' compounds (d⁰ and d¹⁰ halides and oxides, metallocenes and two carbonyls), ωB97M-V is off by a mean of 0.22 eV (2.3%), which passes the limit of 5% that was set beforehand, as do its trends."], "members": [{"member": "HfI", "note": "The spin–orbit shift, which is only rough for a transition metal's ions, is 0.11 eV for this value. In ωB97M-V, HfI⁺ at the neutral's structure is a mixture of spins (⟨S²⟩ is 0.48, against 0.00 for a pure singlet), and no energy is corrected for that. Its own record has more doubts.", "ωB97M-V": 6.91, "PBE0-D3(BJ)": 6.77, "r²SCAN-D4": 6.68, "B2GP-PLYP-D3(BJ)": 6.79, "CCSD(T)": 6.91}, {"member": "HfI(NMe2)", "ωB97M-V": 6.82, "PBE0-D3(BJ)": 6.6, "r²SCAN-D4": 6.62, "B2GP-PLYP-D3(BJ)": 6.61, "CCSD(T)": 6.81}, {"member": "HfI(NMe2)2", "ωB97M-V": 6.1, "PBE0-D3(BJ)": 6.08, "r²SCAN-D4": 6.14, "B2GP-PLYP-D3(BJ)": 5.99}, {"member": "HfI(NMe2)3", "ωB97M-V": 8.11, "PBE0-D3(BJ)": 7.74, "r²SCAN-D4": 7.41, "B2GP-PLYP-D3(BJ)": 8.07}], "agreement": {"margin": 0.05, "all methods": {"on_each_member's_sign": {"agree": 4, "disagree": 0}, "on_each_pair's_order": {"agree": 6, "disagree": 0}}, "PBE0-D3(BJ) against ωB97M-V": {"on_each_member's_sign": {"agree": 4, "disagree": 0}, "on_each_pair's_order": {"agree": 6, "disagree": 0}, "mean_difference": -0.188, "mean_absolute_difference_as_percent_of_the_mean_size": 2.7, "mean_absolute_difference_in_changes_between_members_as_percent_of_their_mean_size": 18.5}, "r²SCAN-D4 against ωB97M-V": {"on_each_member's_sign": {"agree": 4, "disagree": 0}, "on_each_pair's_order": {"agree": 6, "disagree": 0}, "mean_difference": -0.272, "mean_absolute_difference_as_percent_of_the_mean_size": 4.2, "mean_absolute_difference_in_changes_between_members_as_percent_of_their_mean_size": 36.8}, "B2GP-PLYP-D3(BJ) against ωB97M-V": {"on_each_member's_sign": {"agree": 4, "disagree": 0}, "on_each_pair's_order": {"agree": 6, "disagree": 0}, "mean_difference": -0.12, "mean_absolute_difference_as_percent_of_the_mean_size": 1.7, "mean_absolute_difference_in_changes_between_members_as_percent_of_their_mean_size": 8.5}, "CCSD(T) against ωB97M-V": {"on_each_member's_sign": {"agree": 2, "disagree": 0}, "on_each_pair's_order": {"agree": 1, "disagree": 0}, "mean_difference": -0.005, "mean_absolute_difference_as_percent_of_the_mean_size": 0.1, "mean_absolute_difference_in_changes_between_members_as_percent_of_their_mean_size": 11.1}}}, {"quantity": "the adiabatic ionisation energy, in eV", "methods_and_checks": ["Single points in PySCF, in a triple-zeta basis with diffuse functions (quadruple zeta for CCSD(T)), on ωB97X-D3(BJ) structures, with a shared spin–orbit shift and, unless the value is vertical, zero-point energy. A member may never have been made. Each ion has the lowest form that any start reached. Other isomers weren't searched for, and may lie lower. The check that follows covers only the members that are marked as within it. On 23 measured adiabatic ionisation energies of transition metals' compounds (small oxides, carbonyls, Cp compounds and three monofluorides), ωB97M-V is off by a mean of 0.22 eV (2.9%), which passes the limit of 5% that was set beforehand, as do its trends."], "members": [{"member": "HfI", "note": "The spin–orbit shift, which is only rough for a transition metal's ions, is 0.12 eV for this value. In the reference determinant of B2GP-PLYP-D3(BJ), HfI is a mixture of spins (⟨S²⟩ is 1.01, against 0.75 for a pure doublet), which makes B2GP-PLYP-D3(BJ) less sure. Its own record has more doubts.", "ωB97M-V": 6.84, "PBE0-D3(BJ)": 6.72, "r²SCAN-D4": 6.64, "B2GP-PLYP-D3(BJ)": 6.75, "CCSD(T)": 6.88}, {"member": "HfI(NMe2)", "ωB97M-V": 6.57, "PBE0-D3(BJ)": 6.33, "r²SCAN-D4": 6.28, "B2GP-PLYP-D3(BJ)": 6.36, "CCSD(T)": 6.6}, {"member": "HfI(NMe2)2", "ωB97M-V": 5.94, "PBE0-D3(BJ)": 5.92, "r²SCAN-D4": 5.94, "B2GP-PLYP-D3(BJ)": 5.83}, {"member": "HfI(NMe2)3", "ωB97M-V": 7.53, "PBE0-D3(BJ)": 7.32, "r²SCAN-D4": 7.19, "B2GP-PLYP-D3(BJ)": 7.48}], "agreement": {"margin": 0.05, "all methods": {"on_each_member's_sign": {"agree": 4, "disagree": 0}, "on_each_pair's_order": {"agree": 6, "disagree": 0}}, "PBE0-D3(BJ) against ωB97M-V": {"on_each_member's_sign": {"agree": 4, "disagree": 0}, "on_each_pair's_order": {"agree": 6, "disagree": 0}, "mean_difference": -0.148, "mean_absolute_difference_as_percent_of_the_mean_size": 2.2, "mean_absolute_difference_in_changes_between_members_as_percent_of_their_mean_size": 14.9}, "r²SCAN-D4 against ωB97M-V": {"on_each_member's_sign": {"agree": 4, "disagree": 0}, "on_each_pair's_order": {"agree": 6, "disagree": 0}, "mean_difference": -0.208, "mean_absolute_difference_as_percent_of_the_mean_size": 3.1, "mean_absolute_difference_in_changes_between_members_as_percent_of_their_mean_size": 22.0}, "B2GP-PLYP-D3(BJ) against ωB97M-V": {"on_each_member's_sign": {"agree": 4, "disagree": 0}, "on_each_pair's_order": {"agree": 6, "disagree": 0}, "mean_difference": -0.115, "mean_absolute_difference_as_percent_of_the_mean_size": 1.7, "mean_absolute_difference_in_changes_between_members_as_percent_of_their_mean_size": 9.9}, "CCSD(T) against ωB97M-V": {"on_each_member's_sign": {"agree": 2, "disagree": 0}, "on_each_pair's_order": {"agree": 1, "disagree": 0}, "mean_difference": 0.035, "mean_absolute_difference_as_percent_of_the_mean_size": 0.5, "mean_absolute_difference_in_changes_between_members_as_percent_of_their_mean_size": 3.7}}}, {"quantity": "the adiabatic electron affinity, in eV", "methods_and_checks": ["Single points in PySCF, in a triple-zeta basis with diffuse functions (quadruple zeta for CCSD(T)), on ωB97X-D3(BJ) structures, with a shared spin–orbit shift and, unless the value is vertical, zero-point energy. A member may never have been made. Each ion has the lowest form that any start reached. Other isomers weren't searched for, and may lie lower. The check that follows covers only the members that are marked as within it. On 36 measured adiabatic electron affinities of transition metals' compounds (mostly oxides and carbonyls, with only two halides), ωB97M-V is off by a mean of 0.20 eV (9.8%), which passes the limit of 12% that was set beforehand, as do its trends."], "members": [{"member": "HfI", "note": "In the reference determinant of B2GP-PLYP-D3(BJ), HfI is a mixture of spins (⟨S²⟩ is 1.01, against 0.75 for a pure doublet), which makes B2GP-PLYP-D3(BJ) less sure.", "ωB97M-V": 0.81, "PBE0-D3(BJ)": 0.93, "r²SCAN-D4": 1.01, "B2GP-PLYP-D3(BJ)": 0.82, "CCSD(T)": 0.82}, {"member": "HfI(NMe2)", "ωB97M-V": 0.77, "PBE0-D3(BJ)": 0.77, "r²SCAN-D4": 0.76, "B2GP-PLYP-D3(BJ)": 0.75, "CCSD(T)": 0.74}, {"member": "HfI(NMe2)2", "ωB97M-V": 0.53, "PBE0-D3(BJ)": 0.42, "r²SCAN-D4": 0.37, "B2GP-PLYP-D3(BJ)": 0.54}, {"member": "HfI(NMe2)3", "note": "In ωB97M-V the anion lies above the neutral and a free electron, so it's at best metastable.", "ωB97M-V": -0.22, "PBE0-D3(BJ)": -0.19, "r²SCAN-D4": -0.14, "B2GP-PLYP-D3(BJ)": -0.33}], "agreement": {"margin": 0.05, "all methods": {"on_each_member's_sign": {"agree": 4, "disagree": 0}, "on_each_pair's_order": {"agree": 5, "disagree": 0, "too_close_to_tell": 1}}, "PBE0-D3(BJ) against ωB97M-V": {"on_each_member's_sign": {"agree": 4, "disagree": 0}, "on_each_pair's_order": {"agree": 5, "disagree": 0, "too_close_to_tell": 1}, "mean_difference": 0.01, "mean_absolute_difference_as_percent_of_the_mean_size": 11.2, "mean_absolute_difference_in_changes_between_members_as_percent_of_their_mean_size": 21.6}, "r²SCAN-D4 against ωB97M-V": {"on_each_member's_sign": {"agree": 4, "disagree": 0}, "on_each_pair's_order": {"agree": 5, "disagree": 0, "too_close_to_tell": 1}, "mean_difference": 0.0275, "mean_absolute_difference_as_percent_of_the_mean_size": 19.3, "mean_absolute_difference_in_changes_between_members_as_percent_of_their_mean_size": 35.1}, "B2GP-PLYP-D3(BJ) against ωB97M-V": {"on_each_member's_sign": {"agree": 4, "disagree": 0}, "on_each_pair's_order": {"agree": 5, "disagree": 0, "too_close_to_tell": 1}, "mean_difference": -0.0275, "mean_absolute_difference_as_percent_of_the_mean_size": 6.4, "mean_absolute_difference_in_changes_between_members_as_percent_of_their_mean_size": 11.7}, "CCSD(T) against ωB97M-V": {"on_each_member's_sign": {"agree": 2, "disagree": 0}, "on_each_pair's_order": {"agree": 0, "disagree": 0, "too_close_to_tell": 1}, "mean_difference": -0.01, "mean_absolute_difference_as_percent_of_the_mean_size": 2.5, "mean_absolute_difference_in_changes_between_members_as_percent_of_their_mean_size": null}}}, {"quantity": "the peak of the total cross section for ionisation by electrons, in Å²", "methods_and_checks": ["The binary-encounter-Bethe (BEB) model, on PySCF's Hartree–Fock orbitals with its threshold moved to DFT's ionisation energy, or on G₀W₀'s levels from ωB97X-D3(BJ). Both have core potentials beyond Ne. On 1 measured peak cross section of a transition metal's compound, BEB on Hartree–Fock's levels is off by 0.30 Å² (2.0%), but that is too few to judge."], "members": [{"member": "HfI", "note": "In the reference determinant of B2GP-PLYP-D3(BJ), HfI is a mixture of spins (⟨S²⟩ is 1.01, against 0.75 for a pure doublet), which makes B2GP-PLYP-D3(BJ) less sure.", "BEB on Hartree–Fock's levels": 11.9, "BEB on G₀W₀'s levels": 12.6}, {"member": "HfI(NMe2)", "BEB on Hartree–Fock's levels": 17.9, "BEB on G₀W₀'s levels": 20.1}, {"member": "HfI(NMe2)2", "BEB on Hartree–Fock's levels": 25.1, "BEB on G₀W₀'s levels": 28.3}, {"member": "HfI(NMe2)3", "BEB on Hartree–Fock's levels": 32.4, "BEB on G₀W₀'s levels": 36.5}], "agreement": {"BEB on G₀W₀'s levels against BEB on Hartree–Fock's levels": {"on_each_member's_sign": {"agree": 4, "disagree": 0}, "on_each_pair's_order": {"agree": 6, "disagree": 0}, "mean_difference": 2.55, "mean_absolute_difference_as_percent_of_the_mean_size": 11.7, "mean_absolute_difference_in_changes_between_members_as_percent_of_their_mean_size": 16.3}}}, {"quantity": "the mean static electronic polarisability, in Å³", "methods_and_checks": ["ωB97M-V without its VV10 term, in PySCF, with all electrons in x2c-TZVPPall and diffuse functions. The polarisability is the electronic part alone, from the dipole in small static fields. The check that follows covers only the members that are marked as within it. On 16 measured polarisabilities (of hydrides, halides, three metallocenes and OsO4), ωB97M-V is off by a mean of 0.31 Å³ (3.6%), which passes the limit of 6% that was set beforehand, as do its trends."], "members": [{"member": "HfI", "note": "In the reference determinant of B2GP-PLYP-D3(BJ), HfI is a mixture of spins (⟨S²⟩ is 1.01, against 0.75 for a pure doublet), which makes B2GP-PLYP-D3(BJ) less sure.", "ωB97M-V": 17.0}, {"member": "HfI(NMe2)", "ωB97M-V": 20.4}, {"member": "HfI(NMe2)2", "ωB97M-V": 23.2}, {"member": "HfI(NMe2)3", "ωB97M-V": 27.2}]}]}